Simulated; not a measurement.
{"step": "SiH2Cl* → SiHCl* + H*", "face": "C54-TiSi₂(131)", "about": "Part of a network of reactions for the thermal atomic layer deposition of TiSi2 on itself. The slab was cut from the crystal at rev-vdW-DF2's lattice (a = 4.805, b = 8.267, c = 8.541 Å), and is 7.5 Å thick, with its lowest 50% of atoms held and Si and Ti outermost. In rev-vdW-DF2 its surface energy is 10% above that of the lowest face that was tried, (111), at chemical potentials midway between those of the film's equilibria with its two neighbouring solids. In rev-vdW-DF2's tests of this slab with Cl, CO and an adatom, a finer k-mesh than the energies' moved an energy of adsorption by up to 0.01 eV (0.8%), a wider cell (where the site was the same) by 0.008 eV (0.5%), and more held layers by 0.01 eV (0.7%), where the percentages are of those energies' mean size. By rev-vdW-DF2's static energies this ending would take up more Si even at the film's Si-poor limit, so a lone fragment here binds to a face that would probably be partly covered. The film is taken to be this form of the crystal, though it may grow in another, or be amorphous.", "method": "Plane-wave PAW DFT in our DFT code. rev-vdW-DF2 made the structures and vibrations, from starts that learned potentials proposed, and r²SCAN+rVV10, optB88-vdW and RPBE are single points on those structures. optB88-vdW is close kin to rev-vdW-DF2, so their agreement shows little, and RPBE has no dispersion, so it binds large fragments too weakly. A star marks what is adsorbed. Each fragment is alone in its cell on a clean face, where a film that grows is crowded and rough. Energies are electronic, with no zero-point energy unless they say so. The slab is Ti24Si48, with its lowest 36 atoms held, in a cell of 1.11 nm² by 25 Å, with a dipole correction. Its k-mesh is 2×2 shifted for structures and 3×3 shifted for energies, which are extrapolated from a Gaussian smearing of 0.2 eV. Each energy had a search for lower electronic states. rev-vdW-DF2's also tested for a magnet, and the other methods have spin only where it found one. Wavenumbers are with the slab held still, so by the reduced mass the stretch of a bond to one of its atoms is too low, by up to about half where that atom is much the lighter. Reactants and products are each at their lowest found, and apart, from runs that aren't among those timed here. Atoms count as bonded within 1.22 times the sum of their covalent radii plus 0.1 Å, and hollows of different stacking aren't told apart.", "search": "The learned potential PET-MAD began 18 scans and 40 guesses with the bonds half made, and refined the lowest, which it also tried at 24 other places. Another learned potential climbed from 32 copies of the lowest tops. DFT tried 4 of the lowest paths, and a lower one may exist. Moves between sites and conformers are taken to be faster than the step. One calculator jumped between all these structures, which is the likely cause of any warning on its trajectory's energy.", "known_errors": ["Against 15 barriers of small molecules on Ru, Rh, Ir and NiAl, derived from measurements (three are those of functionals that match molecular beams, one of them RPBE), the mean absolute error was 0.41 eV (46% of the mean size) in rev-vdW-DF2, 0.50 (55%) in r²SCAN+rVV10, 0.35 (39%) in optB88-vdW and 0.16 (18%) in RPBE. On average rev-vdW-DF2 put the 7 from the gas 0.56 eV (77%) too low, the 5 splittings on the surface 0.29 eV (31%) too low and the 3 recombinations 0.28 eV (22%) too high. In rev-vdW-DF2, 29 differences between them of over 0.2 eV (0.87 on average) were 58% off, and 86% had the right sign. So rev-vdW-DF2 missed our pass mark (0.2 eV and 25%, with differences under 50% off and 85% right in sign). RPBE met it. Trends between faces are barely tested. No measured case had a halogen, a precursor or a large ligand, or was on Mo or a silicide.", "A random 162 steps were searched again on PET-MAD alone, about three times as hard and from another seed. In rev-vdW-DF2 its top was over 0.1 eV lower (about 14% of a typical barrier) in 24, and that much higher in 11. Only 10 of the lower ones were converged saddles that lead to the products, and those were at most 0.5 eV lower.", "As a test of the program alone, VASP made r²SCAN+rVV10 single points on the same structures for 1099 steps of smaller fragments without spin. Its barriers differed from our DFT code's by a mean 0.004 eV (0.6% of their mean size), and by at most 0.03."], "outcome": "The top is a saddle that was converged on DFT's forces, with a negative curvature along its mode. DFT relaxations from its two sides gave the structures before and after it. Those could stop at 0.05 eV/Å, so either may be a shelf and no true minimum.", "top_above_the_reactants_eV": {"rev-vdW-DF2": 0.35, "r²SCAN+rVV10": 0.39, "optB88-vdW": 0.38, "RPBE": 0.35, "range": "0.04 eV, 11% of their mean size (0.04 eV without RPBE)"}, "reaction_energy_eV": {"rev-vdW-DF2": -0.27, "r²SCAN+rVV10": -0.26, "optB88-vdW": -0.25, "RPBE": -0.1, "range": "0.17 eV, 77% of their mean size (0.02 eV without RPBE)", "signs": "agree"}, "rates": {"about": "By transition-state theory, at kT/h over the highest in free energy of the top and the two sides, with no tunnelling, diffusion or count of equivalent paths. Where two fragments meet, a constant is per site, and is to be multiplied by both coverages. The adsorbate's atoms vibrate harmonically on a rigid slab, with imaginary modes and those under 50 cm⁻¹ raised to that, which understates the entropy of what is loosely bound.", "°C": [200, 300, 400], "forward": {"rev-vdW-DF2_zero_point_change_to_the_top_eV": -0.08, "rev-vdW-DF2_prefactor_over_the_top_at_300_°C_per_s": "1.4e+13", "log10_rate_constant_per_s": {"rev-vdW-DF2": [10.2, 10.8, 11.2], "r²SCAN+rVV10": [9.8, 10.4, 10.9], "optB88-vdW": [9.9, 10.5, 10.9], "RPBE": [10.2, 10.8, 11.2], "range": [0.4, 0.4, 0.3], "range_without_RPBE": [0.4, 0.4, 0.3]}}, "backward": {"rev-vdW-DF2_zero_point_change_to_the_top_eV": -0.03, "rev-vdW-DF2_prefactor_over_the_top_at_300_°C_per_s": "1.3e+13", "log10_rate_constant_per_s": {"rev-vdW-DF2": [6.9, 8.0, 8.8], "r²SCAN+rVV10": [6.5, 7.7, 8.5], "optB88-vdW": [6.7, 7.8, 8.6], "RPBE": [8.7, 9.5, 10.0], "range": [2.2, 1.8, 1.5], "range_without_RPBE": [0.4, 0.3, 0.3]}}}, "in_rev-vdW-DF2": {"apart": {"SiH2Cl*": "Si to 3 Si and 2 Ti; H to 1 Ti (×2)", "H*": "H to 2 Ti", "SiHCl*": "Si to 3 Si and 2 Ti; Cl to 1 Ti"}, "along_the_path": {"before": {"eV_against_the_top_on_the_structures_mesh": -0.35, "parting_Si1–H3_Å": 1.64, "bonded": "Si to 3 Si and 2 Ti; H to 1 Ti (×2)"}, "top": {"eV_against_the_top_on_the_structures_mesh": 0.0, "parting_Si1–H3_Å": 2.16, "bonded": "Si to 3 Si and 2 Ti; H to 1 Ti (×2)"}, "after": {"eV_against_the_top_on_the_structures_mesh": -0.39, "parting_Si1–H3_Å": 2.91, "bonded": "Si to 3 Si and 2 Ti; H to 1 Ti; H to 2 Ti; Cl to 1 Ti"}}, "at_the_top": {"bonds_to_the_slab_Å": {"Si1–Si(s)": [2.45, 2.48, 2.55], "Si1–Ti(s)": [2.68, 2.76], "H2–Ti(s)": [1.9], "H3–Ti(s)": [1.86]}, "own_bonds_Å": {"Si1–H2": 1.66, "Si1–Cl4": 2.11}, "bader_charge_e": -0.74, "bader_charges_e": {"Si1": 1.03, "H2": -0.6, "H3": -0.44, "Cl4": -0.73}, "work_function_eV": {"clean": 4.38, "with_it": 4.92}, "d_band_centre_of_the_bonded_atoms_when_clean_eV": 0.95, "largest_move_of_a_slab_atom_Å": 0.3, "wavenumbers_cm-1": "623i 54 84 175 210 261 493 515 600 1261 1279 1306", "structure_Å": "Si1 0.00 0.00 1.14; H2 -0.37 -1.55 1.61; H3 2.09 -0.55 1.13; Cl4 -0.19 0.65 3.14; Si(s) 0.91 -1.03 -0.89; Si(s) -1.93 0.28 -0.50; Si(s) -0.18 2.17 -0.04; Ti(s) 2.34 0.89 -0.02; Ti(s) -1.19 -2.12 0.00"}}, "run_times": ["a search for a fragment's poses with the learned potential PET-MAD (76 atoms): 226 s on 16 vCPUs (AMD EPYC).", "a search for a step's saddles with the learned potential PET-MAD (76 atoms): 937 s on 16 vCPUs (Intel Xeon).", "rev-vdW-DF2 search for a saddle and its ends in our DFT code, with the learned potential PET-MAD choosing the steps, 2 runs (76 atoms): 203 to 891 s each on 16 vCPUs (AMD EPYC, Intel Xeon).", "rev-vdW-DF2 relaxation of a slab in our DFT code (72 atoms): 31 s on 16 vCPUs (AMD EPYC).", "rev-vdW-DF2 single point on a slab in our DFT code, with a search for lower electronic states, 3 runs (72 to 76 atoms): 14 to 344 s each on 16 vCPUs (AMD EPYC, Intel Xeon).", "r²SCAN+rVV10 single point on a slab in our DFT code, with a search for lower electronic states, 2 runs (72 to 76 atoms): 84 to 104 s each on 16 vCPUs (AMD EPYC).", "optB88-vdW single point on a slab in our DFT code, with a search for lower electronic states, 2 runs (72 to 76 atoms): 31 to 118 s each on 16 vCPUs (AMD EPYC, Intel Xeon).", "RPBE single point on a slab in our DFT code, with a search for lower electronic states, 2 runs (72 to 76 atoms): 40 to 46 s each on 16 vCPUs (AMD EPYC, Intel Xeon).", "searches for saddles and their ends with a learned potential, and not DFT (76 atoms): 16 s on one shared H100.", "rev-vdW-DF2 force constants of an adsorbate by finite differences in our DFT code (76 atoms): 700 s on 16 vCPUs (Intel Xeon)."]}